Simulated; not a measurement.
{"material": "amorphous SiO₂/largely crystalline HfO₂ with an oxide layer of In", "family": "dipole layers between amorphous silica and largely crystalline hafnia", "design": {"dopant": "In", "codopant": null, "share": 50}, "added_cations_1e14_per_cm2": {"In": 7.26}, "method": "Learned potentials made this structure. NEP89 quenched the two films, and PET-MAD relaxed them, and then, with every mass set to 25 u, melted the middle of the stack at 5000 K, held it at 3200 K for 4.5 ps, cooled it to 1400 K in 9 ps and then to 100 K, and relaxed it. r²SCAN at 500 eV (PAW, Γ point, dipole correction) then relaxed it for up to 12 steps, towards 0.12 eV/Å. Atoms tagged 0 stayed where the potentials put them, and those tagged 2 moved as one body. The undoped stacks' and crystalline oxides' values were calculated beforehand in the DFT code, with the same PAW files. A threshold shift is the vacuum step of a blank, which is the same stack with a layer of HfO₂, less this stack's.", "check_against_measurements": "This method missed its check: for six elements, differences between mean shifts were 0.32 V off, where 0.25 was allowed and predicting no change gives 0.44. That supports a large change's direction, and not its size. The other quantities are unchecked. No measured shift was compared for In.", "limits": "There is no silicon channel, gate metal or fixed charge, and the layer was put at the interface by hand. The potentials have no explicit long-range electrostatics. PET-MAD's energies favour large dipoles more than r²SCAN's do, so it probably exaggerates differences between layers. The slab's free faces can set its gap. The melt's height is fixed by an assumed volume for each oxide, which the added thickness mostly repeats.", "note": "This is one small glass. Its step scatters from glass to glass by 0.6 to 1.2 V, depending on the layer, so only the mean of many is a prediction. A state's shares are as the DFT code divides it among the atoms, and another division would give other shares.", "zero_of_the_shifts": "The blank only adds HfO₂ to HfO₂, which should shift nothing, yet its vacuum step lies 0.26 ± 0.05 V from that of the stack with no layer, for an unknown cause. So the zero of these shifts is unsure by about that much, and those from the blank were mostly more negative than the measured ones. This layer's mean shift is negative from the blank and positive from the stack with no layer, so the calculation doesn't show which way it moves a threshold.", "threshold_shift_of_all_cells_V": {"mean": -0.026, "standard_error": 0.066, "cells": 124, "mean_from_the_stack_with_no_layer": 0.25}, "r2SCAN": {"vacuum_step_hafnia_less_silica_eV": -0.583, "slab_gap_eV": 2.504, "highest_filled_state_shares": {"O": 0.95, "Si": 0.0, "Hf": 0.05, "In": 0.0}, "lowest_empty_state_shares": {"O": 0.58, "Si": 0.03, "Hf": 0.05, "In": 0.34}, "threshold_shift_V": -0.832, "largest_force_left_eV_per_angstrom": 0.092, "dopants": {"In": {"effective_coordination_number": 4.42, "oxygen_bond_angstrom": 2.084, "share_of_its_oxygens_on_Si": 0.4, "share_of_its_oxygens_on_Hf": 0.6}}, "Si_O_Si_bridges": 42, "oxygens_on_one_Si": 12, "O_O_bonds": 0}, "structure_from_the_learned_potentials": {"cell_angstrom": [10.5, 10.5, 29.0], "elements": "O O O O O Si Si O Si Si Si O Si Si O O O Si O Si Si O O Si Si Si O O O O O Si O O O O O O O O Si O O O Si O O O O O O O O Si O O O Si Si O Si Si Si O Si O Si O O O O O Hf O O O Hf O Hf O O O O O O O Hf O O O Hf Hf O O O O Hf O O O O O O Hf Hf O Hf O Hf O O Hf O O Hf Hf O O Hf O Hf O Hf O Hf O Hf O O Hf O Hf O O Hf O O O O O O O Hf Hf O In In In In O O O O O O O O In In O In O In O", "tags": "10101100000011110010110100110001001100111010000101011100101101001011011021122222121211221221222121211111111222211122211221121112221212122121121111111111111111111111", "positions_angstrom": [[9.324, 7.426, 10.007], [6.463, 9.793, 5.225], [4.862, 2.769, 11.036], [7.145, 3.904, 5.606], [6.801, 9.342, 15.041], [9.366, 0.786, 9.001], [5.062, 9.721, 6.063], [4.737, 3.018, 6.149], [2.286, 0.317, 6.143], [1.471, 7.931, 7.412], [6.609, 5.971, 8.498], [3.157, 4.156, 7.879], [2.188, 5.08, 11.873], [8.532, 6.143, 10.654], [1.218, 8.104, 9.006], [3.153, 3.995, 12.573], [5.326, 6.929, 8.124], [5.747, 4.28, 6.341], [2.825, 6.562, 12.341], [3.699, 2.698, 7.339], [0.038, 8.486, 10.042], [3.549, 0.5, 10.665], [3.79, 0.089, 5.507], [3.719, 0.007, 12.21], [8.681, 3.822, 6.174], [6.807, 9.943, 8.493], [9.999, 9.997, 9.781], [6.118, 7.9, 12.149], [4.597, 8.189, 5.954], [6.177, 4.528, 7.892], [0.676, 4.201, 8.518], [3.853, 1.959, 10.035], [8.748, 3.639, 7.794], [8.982, 10.395, 5.286], [0.714, 4.91, 12.363], [6.992, 6.048, 10.061], [1.889, 9.407, 6.855], [8.011, 6.479, 7.778], [9.78, 2.192, 9.713], [7.731, 0.723, 8.946], [2.14, 4.105, 9.137], [4.516, 2.015, 8.558], [5.213, 2.501, 13.671], [9.978, 0.842, 7.502], [9.97, 1.032, 5.886], [5.452, 10.163, 7.602], [8.366, 7.775, 5.463], [2.407, 2.699, 9.921], [2.732, 6.909, 7.16], [0.759, 8.327, 11.513], [0.962, 0.732, 5.279], [9.84, 9.711, 15.141], [4.345, 9.941, 15.229], [1.952, 7.998, 12.532], [9.45, 2.54, 5.527], [2.49, 1.681, 7.016], [3.014, 0.913, 13.3], [7.912, 9.303, 5.804], [6.473, 9.342, 11.565], [6.361, 9.32, 9.936], [9.066, 6.73, 6.518], [4.663, 3.454, 12.479], [4.341, 6.862, 6.814], [4.889, 5.607, 5.909], [4.079, 2.272, 18.102], [9.337, 5.275, 5.836], [9.719, 3.691, 9.076], [7.92, 9.81, 12.11], [0.046, 7.358, 6.848], [2.395, 5.226, 10.271], [9.218, 4.74, 10.185], [7.828, 9.237, 7.438], [9.662, 9.342, 22.235], [9.971, 7.395, 17.533], [2.821, 1.324, 17.678], [0.275, 0.592, 21.955], [6.993, 7.591, 23.326], [5.842, 2.342, 23.765], [4.403, 2.34, 22.245], [3.034, 9.333, 23.707], [9.788, 9.302, 20.17], [0.59, 5.842, 23.771], [6.282, 4.411, 16.416], [5.843, 5.845, 23.765], [8.425, 4.752, 14.853], [8.701, 1.193, 17.452], [6.994, 4.092, 23.331], [3.033, 5.836, 23.719], [4.33, 9.338, 20.166], [0.275, 4.09, 21.958], [9.659, 2.342, 22.238], [3.417, 7.603, 19.543], [2.997, 0.59, 21.76], [5.522, 4.09, 21.949], [3.034, 2.332, 23.724], [6.993, 1.785, 19.128], [9.661, 5.842, 22.234], [1.114, 2.026, 15.565], [0.59, 2.339, 23.775], [5.63, 4.771, 12.786], [6.924, 7.087, 16.842], [3.801, 3.904, 18.174], [9.712, 5.91, 20.073], [5.485, 8.489, 16.333], [0.156, 7.681, 19.447], [1.757, 6.321, 19.507], [2.099, 0.708, 19.588], [5.524, 7.588, 21.94], [4.405, 5.838, 22.244], [3.0, 7.578, 21.759], [8.281, 2.346, 23.703], [8.489, 6.017, 16.494], [4.829, 6.823, 15.087], [4.141, 5.764, 20.144], [1.742, 7.587, 23.344], [1.74, 4.087, 23.351], [8.25, 4.092, 21.746], [1.833, 8.894, 19.358], [7.222, 2.56, 17.277], [8.25, 0.596, 21.746], [6.991, 0.592, 23.328], [1.809, 2.574, 20.063], [5.772, 0.098, 19.412], [8.281, 9.342, 23.696], [2.551, 4.442, 19.72], [3.231, 4.572, 15.615], [8.849, 0.548, 19.468], [2.998, 4.08, 21.767], [0.591, 9.34, 23.772], [4.407, 9.338, 22.237], [9.494, 2.377, 20.159], [1.742, 0.588, 23.346], [0.933, 4.171, 18.225], [0.278, 7.592, 21.95], [9.778, 4.102, 19.291], [5.842, 9.342, 23.758], [8.282, 5.846, 23.698], [4.291, 1.736, 19.651], [8.252, 7.59, 21.743], [7.419, 9.677, 19.479], [0.349, 0.595, 18.674], [5.52, 0.592, 21.943], [0.406, 8.074, 15.743], [4.579, 5.452, 16.62], [8.524, 6.309, 12.241], [1.366, 4.0, 16.161], [10.452, 0.634, 16.587], [9.867, 5.664, 13.645], [2.675, 0.581, 15.395], [9.086, 7.294, 14.878], [8.523, 4.264, 17.766], [5.309, 9.812, 17.724], [4.128, 7.177, 17.65], [3.225, 8.959, 12.334], [1.334, 7.836, 13.985], [1.541, 9.583, 16.374], [5.392, 10.411, 12.339], [5.876, 0.64, 14.507], [6.719, 3.793, 14.42], [7.304, 1.957, 15.278], [4.865, 6.707, 13.067], [5.266, 2.014, 17.07], [8.409, 8.946, 13.856], [0.287, 5.68, 15.622]]}, "structure_after_r2SCAN": {"cell_angstrom": [10.5, 10.5, 29.0], "elements": "O O O O O Si Si O Si Si Si O Si Si O O O Si O Si Si O O Si Si Si O O O O O Si O O O O O O O O Si O O O Si O O O O O O O O Si O O O Si Si O Si Si Si O Si O Si O O O O O Hf O O O Hf O Hf O O O O O O O Hf O O O Hf Hf O O O O Hf O O O O O O Hf Hf O Hf O Hf O O Hf O O Hf Hf O O Hf O Hf O Hf O Hf O Hf O O Hf O Hf O O Hf O O O O O O O Hf Hf O In In In In O O O O O O O O In In O In O In O", "tags": "10101100000011110010110100110001001100111010000101011100101101001011011021122222121211221221222121211111111222211122211221121112221212122121121111111111111111111111", "positions_angstrom": [[9.344, 7.45, 10.062], [6.463, 9.793, 5.225], [4.862, 2.836, 11.037], [7.145, 3.904, 5.606], [6.967, 9.588, 14.981], [9.359, 0.8, 8.999], [5.062, 9.721, 6.063], [4.737, 3.018, 6.149], [2.286, 0.317, 6.143], [1.471, 7.931, 7.412], [6.609, 5.971, 8.498], [3.157, 4.156, 7.879], [2.246, 5.206, 11.824], [8.534, 6.151, 10.667], [1.218, 8.103, 9.0], [3.177, 4.115, 12.549], [5.326, 6.929, 8.124], [5.747, 4.28, 6.341], [2.925, 6.688, 12.21], [3.699, 2.698, 7.339], [0.056, 8.515, 10.045], [3.586, 0.539, 10.652], [3.79, 0.089, 5.507], [3.816, 0.118, 12.212], [8.681, 3.822, 6.174], [6.807, 9.943, 8.493], [10.008, 10.011, 9.754], [6.298, 8.049, 12.221], [4.597, 8.189, 5.954], [6.177, 4.528, 7.892], [0.676, 4.201, 8.518], [3.867, 2.003, 10.044], [8.748, 3.639, 7.794], [8.982, 10.395, 5.286], [0.762, 5.102, 12.299], [6.995, 6.071, 10.057], [1.889, 9.407, 6.855], [8.011, 6.479, 7.778], [9.771, 2.203, 9.716], [7.727, 0.736, 8.928], [2.142, 4.121, 9.133], [4.516, 2.015, 8.558], [5.263, 2.691, 13.695], [9.978, 0.842, 7.502], [9.97, 1.032, 5.886], [5.452, 10.163, 7.602], [8.366, 7.775, 5.463], [2.412, 2.727, 9.928], [2.732, 6.909, 7.16], [0.829, 8.444, 11.492], [0.962, 0.732, 5.279], [10.036, 9.933, 14.99], [4.488, 10.133, 15.154], [2.043, 8.095, 12.481], [9.45, 2.54, 5.527], [2.49, 1.681, 7.016], [3.117, 1.073, 13.261], [7.912, 9.303, 5.804], [6.562, 9.475, 11.555], [6.37, 9.338, 9.934], [9.066, 6.73, 6.518], [4.687, 3.57, 12.466], [4.341, 6.862, 6.814], [4.889, 5.607, 5.909], [4.262, 2.449, 18.026], [9.337, 5.275, 5.836], [9.719, 3.698, 9.074], [8.026, 9.981, 12.006], [0.046, 7.358, 6.848], [2.431, 5.277, 10.214], [9.217, 4.76, 10.16], [7.828, 9.237, 7.438], [9.958, 9.525, 22.128], [10.135, 7.664, 17.466], [3.044, 1.444, 17.611], [0.57, 0.775, 21.849], [7.289, 7.774, 23.219], [6.138, 2.525, 23.659], [4.698, 2.523, 22.139], [3.33, 9.516, 23.601], [10.044, 9.509, 20.072], [0.885, 6.025, 23.664], [6.318, 4.594, 16.319], [6.138, 6.028, 23.659], [8.541, 4.955, 14.87], [8.894, 1.449, 17.334], [7.29, 4.275, 23.224], [3.328, 6.02, 23.612], [4.623, 9.494, 20.057], [0.571, 4.273, 21.852], [9.955, 2.525, 22.131], [3.658, 7.78, 19.468], [3.292, 0.773, 21.654], [5.818, 4.273, 21.843], [3.329, 2.515, 23.618], [7.223, 2.014, 19.028], [9.956, 6.025, 22.127], [1.301, 2.266, 15.545], [0.886, 2.522, 23.668], [5.657, 4.902, 12.691], [7.111, 7.33, 16.758], [3.884, 4.062, 18.056], [9.936, 6.138, 19.998], [5.653, 8.678, 16.245], [0.39, 7.884, 19.362], [1.983, 6.521, 19.384], [2.29, 0.856, 19.502], [5.819, 7.771, 21.833], [4.701, 6.021, 22.138], [3.295, 7.761, 21.653], [8.577, 2.529, 23.596], [8.678, 6.266, 16.471], [4.982, 6.999, 15.007], [4.361, 5.923, 20.024], [2.038, 7.77, 23.238], [2.036, 4.27, 23.244], [8.546, 4.275, 21.64], [2.082, 9.096, 19.309], [7.396, 2.797, 17.176], [8.545, 0.779, 21.639], [7.286, 0.776, 23.222], [2.061, 2.72, 19.979], [6.005, 0.306, 19.301], [8.577, 9.526, 23.589], [2.71, 4.612, 19.661], [3.233, 4.886, 15.553], [9.086, 0.746, 19.357], [3.293, 4.263, 21.66], [0.887, 9.523, 23.666], [4.702, 9.521, 22.13], [9.771, 2.534, 20.075], [2.038, 0.771, 23.24], [0.963, 4.358, 18.27], [0.574, 7.776, 21.844], [9.774, 4.316, 19.291], [6.138, 9.525, 23.652], [8.578, 6.029, 23.591], [4.547, 1.948, 19.564], [8.548, 7.773, 21.637], [7.655, 9.886, 19.375], [0.555, 0.754, 18.536], [5.816, 0.775, 21.837], [0.545, 8.284, 15.663], [4.655, 5.654, 16.542], [8.514, 6.248, 12.252], [1.444, 4.221, 16.217], [10.606, 0.835, 16.456], [9.976, 5.851, 13.645], [2.848, 0.801, 15.367], [9.221, 7.526, 14.786], [8.581, 4.523, 17.728], [5.568, 10.032, 17.605], [4.322, 7.408, 17.552], [3.31, 9.077, 12.373], [1.434, 7.856, 13.923], [1.699, 9.766, 16.262], [5.484, 10.545, 12.298], [6.015, 0.88, 14.533], [6.829, 4.046, 14.331], [7.478, 2.215, 15.164], [4.951, 6.85, 12.994], [5.443, 2.2, 16.977], [8.539, 9.19, 13.786], [0.354, 5.889, 15.653]]}, "run_times": ["melt and quench of 2 cells with the learned potential PET-MAD, 64 runs (164 atoms): 2,241 to 4,167 s each on 4 vCPUs (AMD EPYC, Intel Xeon).", "r²SCAN relaxation, 127 runs (164 atoms): 98 to 1,196 s each on 16 vCPUs (AMD EPYC, Intel Xeon).", "HSE06 single point, 4 runs (164 atoms): 420 to 508 s each on 16 vCPUs (AMD EPYC)."]}